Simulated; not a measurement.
{"formula": "InAlMoO6", "space_group": "P4_2nm", "property": "lattice thermal conductivity", "of": {"temperature_K": 600}, "method": {"name": "the phonons' Boltzmann equation with three-phonon, four-phonon and isotope scattering, and wave-like tunnelling between branches, on forces from r²SCAN", "program": "The DFT code, phono3py 4.13 and FourPhonon 1.3, with our own scripts for the force constants", "known_error": "In our test of r²SCAN near 300 K on 7 crystals with such strongly damped phonons, it was typically a factor of 1.4 from the measured value, and mostly too low."}, "notes": ["In and Al are ordered here on sites with like surroundings, over which a real sample may mix them at random. The conductivity is the ordered model's. Scattering by disorder is left out, so the disordered alloy's may be several times lower, above all where it mixes unlike masses.", "The conductivity is a mean over directions, for the perfect lattice as it is at 0 K, whether or not that survives to this temperature.", "The force constants were fitted to the forces in 78 randomly displaced supercells, with Born charges found by perturbation theory with r²SCAN.", "The strongest bonds set the cubic forces' share, which says little of a loosely held atom.", "The carriers' medians are weighted by the heat that each mode carries, and that of the free path needn't be the product of the other two. These medians follow whichever modes still carry the heat, so more scattering can raise them.", "Branches are counted from the lowest at each wavevector.", "The phonons' mesh has 405 wavevectors, and a listed mode's share of the heat is that of all its equivalent wavevectors together. The modes nearest Γ also stand for the longer waves that the mesh misses, so their shares, and those of the lowest frequencies, depend on the mesh.", "Tunnelling between branches is in the conductivity, and is left out of the shares of the heat and of the medians.", "Wavevectors q are in the reciprocal axes of the conventional cell.", "The remaining notes are on the crystal's structure and ground state.", "The gap in r²SCAN is typically 20 to 30% too narrow, by our tests."], "caution": "Some of these results are doubtful; see the notes after them.", "values": {"conductivity_W_per_m_K": 4.0, "conductivity_by_axis_W_per_m_K": {"a": 4.2, "b": 4.2, "c": 3.5}, "isotopically_pure_conductivity_W_per_m_K": 4.0, "conductivity_in_100_nm_grains_W_per_m_K": 3.4, "conductivity_by_axis_within_one_100_nm_grain_W_per_m_K": {"a": 3.6, "b": 3.6, "c": 2.8}, "frequency_below_which_heat_is_carried_in_100_nm_grains_cm-1": {"50%": 96, "90%": 261}, "percent_of_heat_by_the_lowest_three_branches_in_100_nm_grains": 57, "lattice_thermal_diffusivity_mm2_per_s": 1.1, "isochoric_heat_capacity_MJ_per_m3_K": 3.48, "heat_carriers": {"median_free_path_nm": 9.7, "median_speed_km_per_s": 3.4, "median_lifetime_ps": 2.7, "percent_of_heat_capacity_that_carries_half_the_heat": 0.86}, "frequency_below_which_heat_is_carried_cm-1": {"50%": 81, "90%": 227}, "percent_of_heat_by_frequency_cm-1": {"0 to 50": 22, "50 to 100": 39, "100 to 150": 20, "150 to 200": 7, "200 to 250": 4, "250 to 300": 2, "300 to 350": 1, "350 to 400": 2, "over 400": 3}, "percent_of_heat_by_branch": {"1": 25, "2": 20, "3": 19, "4": 7, "5": 7, "6": 3, "7 to 54": 19}, "modes_that_carry_the_most_heat": [{"branch": 3, "at": "q = (0, 0, 1/5)", "equivalent_wavevectors": 2, "frequency_cm-1": 64, "speed_km_per_s": 8.5, "lifetime_ps": 12, "percent_of_heat": 5.1}, {"branch": 1, "at": "q = (1/9, 0, 0)", "equivalent_wavevectors": 4, "frequency_cm-1": 30, "speed_km_per_s": 3.7, "lifetime_ps": 26, "percent_of_heat": 4.7}, {"branch": 1, "at": "q = (1/9, 0, 1/5)", "equivalent_wavevectors": 8, "frequency_cm-1": 45, "speed_km_per_s": 4.0, "lifetime_ps": 12, "percent_of_heat": 4.3}, {"branch": 3, "at": "q = (1/9, 0, 0)", "equivalent_wavevectors": 4, "frequency_cm-1": 55, "speed_km_per_s": 6.4, "lifetime_ps": 7.6, "percent_of_heat": 4.1}, {"branch": 2, "at": "q = (1/9, 0, 1/5)", "equivalent_wavevectors": 8, "frequency_cm-1": 52, "speed_km_per_s": 4.8, "lifetime_ps": 6.1, "percent_of_heat": 3.0}, {"branch": 2, "at": "q = (1/9, 0, 0)", "equivalent_wavevectors": 4, "frequency_cm-1": 45, "speed_km_per_s": 5.4, "lifetime_ps": 7.2, "percent_of_heat": 2.8}, {"branch": 2, "at": "q = (1/9, 1/9, 1/5)", "equivalent_wavevectors": 8, "frequency_cm-1": 63, "speed_km_per_s": 4.6, "lifetime_ps": 5.6, "percent_of_heat": 2.4}, {"branch": 1, "at": "q = (1/9, 1/9, 1/5)", "equivalent_wavevectors": 8, "frequency_cm-1": 42, "speed_km_per_s": 3.0, "lifetime_ps": 13, "percent_of_heat": 2.3}], "heat_capacity_weighted_anharmonic_linewidth_percent_of_frequency": 4.9, "cubic_forces_at_classical_thermal_displacements_percent_of_harmonic": 19, "four_phonon_percent_of_heat_carrying_phonons_scattering": 8, "tunnelling_percent_of_conductivity": 24}, "structure": {"cell": {"a": 4.645, "c": 9.054}, "sites": [["In", "2a", 0, 0, 0], ["Al", "2a", 0, 0, 0.33], ["Mo", "2a", 0, 0, 0.6676], ["O", "4c", 0.1791, 0.1791, 0.4946], ["O", "4c", 0.2074, 0.2074, 0.1806], ["O", "4c", 0.2108, 0.2108, 0.8076]], "relaxed_in": "r²SCAN", "starting_structure": "a calculated one from the Alexandria database"}, "ground_state": {"method": "r²SCAN", "program": "dft", "energy_above_hull_meV_per_atom": 84, "magnetic_order": "none"}, "notes_on_the_results": {"notes": ["The conductivity would be 7% higher without four-phonon scattering, and unchanged in the relaxation-time approximation.", "Our own correction for the longest sound waves, which phono3py's mesh samples poorly, gives 11% of the conductivity.", "The grains' walls are taken to scatter every phonon. The conductivity in grains includes 0.94 W/(m K) of tunnelling, which was calculated again with the walls' scattering added to the modes' widths. The values by axis within one grain include tunnelling.", "Tunnelling isn't calculated again for the mean values without four-phonon scattering and with one isotope of each element, but is held at 0.94 W/(m K).", "By the fitted force constants, the lowest optical mode at Γ is 82 cm⁻¹, moving the atoms mostly perpendicular to c, with 61% of its kinetic energy on In and 31% on Mo; and the lowest mode of the waves that double the cell, at Z, is 57 cm⁻¹, moving the atoms mostly perpendicular to c, with 38% of its kinetic energy on In, 32% on Mo and 23% on O. A mode can be low because its atoms are heavy, so these shares needn't show which atom is held most loosely.", "At 600 K its phonons are strongly damped. Heat then also shifts their frequencies, which is left out, and can change the value by a third or more.", "A separate calculation of its harmonic spectrum, by frozen waves, found no imaginary mode at its own wavevectors."]}, "run_times": {"this_property": ["Drawing of randomly displaced supercells: 3 s on 4 vCPUs (Intel Xeon).", "r²SCAN single point, 82 runs: from 5 s (54 atoms, 12 k-points) to 66 s (90 atoms, 3×3×3 k-mesh) on 16 vCPUs, summing to 25 min.", "r²SCAN DFPT permittivity and Born charges with their ground state (18 atoms, 72 k-points, further k-points of its own for the field's response): 31 s on 16 vCPUs (Intel Xeon).", "phono3py and FourPhonon, phonon Boltzmann transport with three-phonon scattering and randomly sampled four-phonon processes, after a fit of force constants to given forces (18 atoms, 405 three-phonon q-points): 2.6 min on 16 vCPUs (Intel Xeon).", "Together these used 7.5 vCPU-hours."]}}